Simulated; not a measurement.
{"formula": "InVO4", "space_group": "P2/c", "property": "point defect", "of": {"defect": "interstitial O"}, "method": {"name": "HSE06 supercell at one k-point, with the atoms held where r²SCAN left them after a search in PBEsol, and corrected for its size", "program": "VASP 6.6.1, with our DFT code for the band gap and the permittivities, and pydefect 0.10.1 for the correction", "known_error": "This sort of defect wasn't checked systematically, but donors' levels deeper than 0.1 eV were 0.3 eV from measured ones on average, and anion vacancies' 0.5 eV."}, "notes": ["Charges from +4 to −2 were calculated, in a supercell of 96 atoms whose images lie 11.0 Å apart. There, at one mean-value k-point, away from Γ, VASP relaxed 24 defect structures with PBEsol, and then, with r²SCAN, the best at each charge that the defect held. A relaxation stops, often at its first step in the second functional, once it is predicted to gain under 4 meV more in the first or 8 meV in the second, and that gain is counted. One that runs out of steps may have up to 50 meV left. The size correction (after Kumagai and Oba) uses a static permittivity of 19 to 47 by axis.", "Each charge's spin was chosen at a k-point that splits degenerate levels, and in PBEsol unless another came close there, so a higher one may be the true one. Only its likeliest places were calculated, so a lower one may have been missed. Only the nearest neighbours are listed, so longer bonds may be left out.", "In such a compound of V, HSE06's gap may be too wide as well as too narrow, and the levels' depths err with it.", "The remaining notes are on the crystal's structure and ground state.", "A real form can lie above another if it is made at high pressure or temperature. DFT can also misrank two forms, as r²SCAN puts rutile above anatase, and hcp Co above bcc.", "The gap in r²SCAN is typically 20 to 30% too narrow, by our tests."], "caution": "Some of these results are doubtful; see the notes after them.", "structure": {"cell": {"a": 4.737, "b": 5.632, "c": 4.942, "beta": 92.15}, "sites": [["In", "2e", 0, 0.2005, 0.25], ["V", "2f", 0.5, 0.6809, 0.25], ["O", "4g", 0.2515, 0.1235, 0.611], ["O", "4g", 0.2897, 0.4032, 0.0441]], "relaxed_in": "r²SCAN", "starting_structure": "a calculated one from the Materials Project"}, "values": {"host_band_gap_eV": 3.04, "stable_charges": [3, 2, 0, -2], "further_charges_may_be_stable": true, "transition_levels": [{"charges": "+3/+2", "above_valence_band_eV": 0.63, "below_conduction_band_eV": 2.41}, {"charges": "+2/0", "above_valence_band_eV": 1.13, "below_conduction_band_eV": 1.9}, {"charges": "0/-2", "above_valence_band_eV": 2.54, "below_conduction_band_eV": 0.5}]}, "ground_state": {"method": "r²SCAN", "program": "our DFT code", "energy_above_hull_meV_per_atom": 57, "magnetic_order": "none"}, "notes_on_the_results": {"notes": ["VASP then ran HSE06 on seven of the defect's structures and on the perfect cell, with the atoms held. Those are the states that were stable in r²SCAN or might become so, and the hybrid hasn't tested any other charge. The valence-band top is the perfect cell's highest level, moved by r²SCAN's step from its k-point to the true top, and the gap of 3.0 eV is HSE06's by our DFT code.", "As the Fermi level rises through the gap, the defect's charge goes from +3 to +2, then 0, then −2. (+3/+2) lies 0.63 eV above the valence-band top and 2.41 eV below the conduction-band bottom. (+2/0) lies 1.13 eV above the valence-band top and 1.90 eV below the conduction-band bottom. It takes more than one electron at once, but there the charge +1 lies 0.10 eV higher, so near that a negative U isn't shown. (0/−2) lies 2.54 eV above the valence-band top and 0.50 eV below the conduction-band bottom. It takes more than one electron at once (negative U), and there the charge −1 lies 0.43 eV higher.", "Counting from the valence-band top, the study from r²SCAN's energies, in the same gap, has (+3/+2) at 0.66 eV; (+2/+1) at 0.86 eV; (+1/0) at 1.12 eV; (0/−2) at 2.32 eV.", "At a charge of −2, it has 2 V at 1.97 to 2.10 Å, 4 O at 2.13 to 2.34 Å and 2 In at 2.19 to 2.29 Å, and one O atom has moved 0.8 Å away from it. At a charge of 0, it has 1 O at 1.46 Å. At a charge of +2, it has 2 O at 1.42 to 1.53 Å. At a charge of +3, with one unpaired electron and 69% of the atoms' spin on two O, it has 2 O at 1.39 Å.", "At a charge of +1, HSE06 leaves a force of 1.7 eV/Å, net of any in the perfect cell, on an atom of a localised state that misses being stable by 0.10 eV, so that state might gain up to some tenths of an eV by relaxing.", "The remaining notes are on the crystal's structure and ground state.", "The crystal lies 57 meV per atom above another structure of this formula, a measured one (COD 2106117) in space group Cmcm."]}, "run_times": {"this_property": ["Our DFT code, r²SCAN single point (12 atoms, 72 k-points): 10 s on 4 vCPUs (AMD EPYC).", "Our DFT code, HSE06 single point with band energies (12 atoms, 72 k-points, bands at 2 k-points): 41 s on 16 vCPUs (AMD EPYC).", "Our DFT code, r²SCAN single point with band energies (12 atoms, 160 k-points, bands at 4 k-points): 9 s on 4 vCPUs (AMD EPYC).", "Our DFT code, r²SCAN DFPT Γ-point phonons, permittivity and Born charges with their ground state (12 atoms, 108 k-points, further k-points of its own for the field's response): 29 s on 16 vCPUs (AMD EPYC).", "pydefect, finite-size charge corrections, 40 runs: 1 to 3 s each on 4 vCPUs, summing to 86 s.", "Its runs, timed or not, include those on the perfect crystal, and the semilocal search for the defect's structures."]}}